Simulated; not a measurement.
{"formula": "Cd3Te2Se", "space_group": "Cc", "property": "point defect", "of": {"defect": "F on Se's site"}, "method": {"name": "r²SCAN+rVV10 supercell at one k-point, searched from several starting structures in PBEsol, corrected for its size, and set against HSE06's band edges", "program": "VASP 6.6.1, with our DFT code for the band edges and the permittivity, and pydefect 0.10.1 for the correction"}, "notes": ["Charges from +1 to −1 were calculated, in a supercell of 48 atoms whose images lie 11.9 Å apart. There, at one mean-value k-point, away from Γ, VASP relaxed eleven defect structures with PBEsol, and then, with r²SCAN+rVV10, the best at each charge that the defect held. A relaxation stops, often at its first step in the second functional, once it is predicted to gain under 4 meV more in the first or 8 meV in the second, and that gain is counted. One that runs out of steps may have up to 50 meV left. The size correction (after Kumagai and Oba) uses a static permittivity of 10.4.", "F₂ is taken as no richer than at 1000 K and 1 bar, and all else is at 0 K.", "Only the nearest neighbours are listed, so longer bonds may be left out.", "The remaining notes are on the crystal's structure and ground state.", "Without spin–orbit coupling, a narrow gap in r²SCAN+rVV10 of a compound of Sb, Te, Hg or Tl can be too wide as well as too narrow.", "With spin–orbit coupling a gap in r²SCAN+rVV10 is usually too narrow, so it needn't be nearer the real one than the gap without."], "values": {"host_band_gap_eV": 1.47, "stable_charges": [1, -1], "transition_levels": [{"charges": "+1/-1", "above_valence_band_eV": 1.27, "below_conduction_band_eV": 0.2}], "formation_energy_with_fermi_level_at_valence_band_top_eV": {"+1": 0.31, "-1": 2.85}, "formation_energy_with_fermi_level_in_mid_gap_eV": 1.04, "growth_for_these_energies": {"favours_the_defect": "most", "chemical_potentials_from_elements_at_0_K_eV": {"F": -3.79, "Se": -1.45}, "in_equilibrium_with": ["the phases into which the crystal would decompose, in its place", "elemental Cd", "solid CdSe from the Materials Project", "solid CdF₂ from the Materials Project"]}}, "structure": {"cell": {"a": 7.808, "b": 13.531, "c": 7.801, "beta": 109.37}, "sites": [["Cd", "4a", 0, 0.0756, 0], ["Cd", "4a", 0.0038, 0.2404, 0.5182], ["Cd", "4a", 0.0236, 0.4164, 0.0196], ["Te", "4a", 0.3831, 0.0846, 0.1373], ["Te", "4a", 0.3844, 0.2533, 0.6368], ["Se", "4a", 0.3839, 0.42, 0.138]], "relaxed_in": "r²SCAN+rVV10", "starting_structure": "a calculated one from the Alexandria database"}, "ground_state": {"method": "r²SCAN+rVV10", "program": "our DFT code", "energy_above_hull_meV_per_atom": 7, "magnetic_order": "none"}, "notes_on_the_results": {"notes": ["Aligned by the mean electrostatic potential, HSE06's valence-band top lies 0.23 eV below r²SCAN+rVV10's, and its conduction-band bottom 0.20 eV above r²SCAN+rVV10's, whose gap is 1.04 eV with the supercell's settings. These values leave out spin–orbit coupling, which narrows the ground state's gap by 0.21 eV. Unless it is said below, a deep level stays put while those edges move, so its depth changes by that edge's shift.", "The level (+1/−1) takes more than one electron at once (negative U), and there the charge 0 lies 0.18 eV higher by a hydrogen-like estimate.", "At a charge of +1, it has 3 Cd at 2.37 to 2.42 Å, where Se had 4 Cd at 2.66 Å (of which 1 Cd is now 4.20 Å away), and lies 0.7 Å off the site, and one Cd atom has moved 0.8 Å away from the defect's site. At a charge of −1, it has 3 Cd at 2.22 to 2.57 Å, where Se had 4 Cd at 2.66 Å (of which 1 Cd is now 3.28 Å away), and lies 1.2 Å off the site, and one Cd atom has moved 0.9 Å towards the defect's site.", "These energies put the crystal 7 meV per atom above its competing phases of other formulas, which is within the functional's error, so it is taken as level with them, which narrows the chemical potentials' range or fixes them."], "on_the_method": {"known_error": "Twenty donors' levels were 0.15 eV from measured ones on average, but the seven deeper than 0.1 eV were 0.4 off and the worst 1.4; formation energies were 0.5 eV off for Schottky and Frenkel pairs, nearly all in halides, and a like calculation of neutral oxygen vacancies was 0.8 eV off."}}, "run_times": {"this_property": ["Our DFT code, r²SCAN single point, 2 runs (12 atoms): 49 s (3×3×3 k-mesh) and 52 s (108 k-points) on 4 vCPUs.", "Our DFT code, r²SCAN single point with band energies, 2 runs (12 atoms, 3×3×3 k-mesh): 15 s (bands at 5 k-points) and 65 s (bands at 80 k-points) on 4 vCPUs.", "Our DFT code, HSE06 single point (12 atoms, 36 k-points): 3.1 min on 16 vCPUs (AMD EPYC).", "Our DFT code, r²SCAN single point with band energies (12 atoms, 60 k-points, bands at 4 k-points): 60 s on 4 vCPUs (Intel Xeon Platinum 8259CL).", "Our DFT code, r²SCAN DFPT Γ-point phonons, permittivity and Born charges with their ground state (12 atoms, 4×4×4 k-mesh, 6×6×6 k-mesh for the density and further k-points of its own for the field's response): 17 s on one H100 GPU.", "pydefect, finite-size charge corrections, 10 runs: 2 to 3 s each on 4 vCPUs (Intel Xeon), summing to 21 s.", "Its runs, timed or not, include those on the perfect crystal, and any on an element, but not those behind its hull of competing phases."]}}